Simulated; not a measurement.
{"formula": "CaSnF6", "space_group": "Fm-3m", "property": "band gap", "method": {"name": "HSE06, without phonons or spin–orbit coupling, but for the values that name the coupling", "program": "dft", "known_error": "In our tests on 19 halides to which it gave over 6 eV, HSE06 was 2 eV narrower than the measured gap on average."}, "notes": ["The change that spin–orbit coupling makes to the gap is from HSE06 made self-consistent with it."], "values": {"band_gap_eV": 8.1, "gap_type": "direct", "valence_top_at": "Γ", "conduction_bottom_at": "Γ", "least_direct_gap_eV": 8.1, "band_gap_with_spin_orbit_eV": 8.09, "least_direct_gap_with_spin_orbit_eV": 8.09}, "structure": {"cell": {"a": 8.427}, "sites": [["Ca", "4a", 0, 0, 0], ["Sn", "4b", 0.5, 0.5, 0.5], ["F", "24e", 0.2664, 0, 0]], "relaxed_in": "r²SCAN", "starting_structure": "a calculated one from the Materials Project"}, "ground_state": {"method": "r²SCAN", "program": "dft", "energy_above_hull_meV_per_atom": 0, "band_gap_eV": 6.67, "band_gap_with_spin_orbit_eV": 6.66, "magnetic_order": "none"}, "run_times": {"this_property": ["HSE06 single point, 2 runs (8 atoms): 6 s (4×4×4 k-mesh) and 9 s (3×3×3 k-mesh) on 16 vCPUs.", "HSE06+SOC single point (8 atoms, 3×3×3 k-mesh): 15 s on 16 vCPUs (AMD EPYC).", "Together these used 8.0 vCPU-minutes."]}}